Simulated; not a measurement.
{"formula": "Sr8As5Te", "space_group": "I-4", "property": "relaxed structure and formation energy", "method": {"name": "r²SCAN+rVV10", "program": "dft"}, "notes": ["A learned potential took the relaxation's first steps, and DFT finished it. No distortion of lower symmetry was looked for, except any that an order of spins or orbitals brings, so the crystal may be unstable against one.", "The values with spin–orbit coupling rest on a further run, with no atom moved. All the others leave it out.", "The hull is built from a list of measured and predicted phases of these elements, in the same method. Most of those were relaxed by a learned potential and then loosely by DFT, which in a few left the potential's cell as it was.", "The states at the Fermi level are averaged over about 0.1 eV.", "A label such as Sr1 counts that element's sites, in the structure's order.", "The formation energy is relative to fcc Sr (ferromagnetic in r²SCAN+rVV10, unlike the real metal; the moments lower that metal by about 8 meV per Sr atom), grey As and trigonal Te.", "Our list of phases has no other structure of this formula, so none was compared."], "structure": {"cell": {"a": 9.517, "c": 9.455}, "sites": [["Sr", "8g", 0.0689, 0.3152, 0.9384], ["Sr", "8g", 0.0731, 0.1706, 0.3076], ["As", "2a", 0, 0, 0], ["As", "8g", 0.1281, 0.249, 0.6229], ["Te", "2c", 0, 0.5, 0.25]], "relaxed_in": "r²SCAN+rVV10", "before_relaxation": {"source": "a calculated one from the Alexandria database", "space_group": "I-4", "cell": {"a": 9.609, "c": 9.551}, "sites": [["Sr", "8g", 0.0673, 0.3138, 0.937], ["Sr", "8g", 0.0716, 0.1721, 0.3091], ["As", "2a", 0, 0, 0], ["As", "8g", 0.128, 0.2489, 0.6229], ["Te", "2c", 0, 0.5, 0.25]]}}, "values": {"formation_energy_eV_per_atom": -1.449, "energy_above_hull_meV_per_atom": 10, "cohesive_energy_eV_per_atom": 3.83, "band_gap_eV": 0.0, "states_at_fermi_level_per_eV_per_atom": 0.56, "unenhanced_sommerfeld_coefficient_mJ_per_K2_per_mol_of_atoms": 1.31, "density_g_per_cm3": 4.67, "volume_Å3_per_atom": 30.59, "magnetic_order": "none", "formation_energy_with_spin_orbit_eV_per_atom": -1.45, "band_gap_with_spin_orbit_eV": 0.0, "states_at_fermi_level_with_spin_orbit_per_eV_per_atom": 0.51, "dimensions_of_bonding": 3, "is_polar": false, "nearest_neighbours_Å": {"Sr–As": 3.1, "Sr–Te": 3.26}, "neighbours": {"Sr1": "5 As at 3.10 to 3.49 Å and 1 Te at 3.49 Å [SrAs₅Te octahedron, uneven bonds, angles 79 to 108°]", "Sr2": "5 As at 3.12 to 3.42 Å and 1 Te at 3.26 Å [SrAs₅Te octahedron, angles 81 to 110°]", "As1": "8 Sr (4 at 3.13 and 4 at 3.40 Å)", "As2": "8 Sr at 3.10 to 3.49 Å", "Te": "8 Sr (4 at 3.26 and 4 at 3.49 Å)"}, "shortest_distances_of_other_pairs_Å": {"Sr–Sr": 3.53}, "lowest_mixture_of_other_formulas": [{"formula": "Sr4As3", "space_group": "Pbam", "share_of_atoms": 0.5, "formation_energy_eV_per_atom": -1.366, "structure_is_from": "the Materials Project"}, {"formula": "Sr3As2", "space_group": "Pnma", "share_of_atoms": 0.357, "formation_energy_eV_per_atom": -1.357, "structure_is_by_analogy": true}, {"formula": "SrTe", "space_group": "Fm-3m", "share_of_atoms": 0.143, "formation_energy_eV_per_atom": -2.04, "structure_is_from": "the Materials Project"}], "energy_above_that_mixture_meV_per_atom": 10}, "notes_on_the_results": {"notes": ["Through its 5 As and 1 Te, each Sr shares faces with 5 Sr, edges with 6 Sr, and corners with 15 Sr (Sr–As/Te–Sr 129 to 163°).", "The relaxed crystal is itself among the listed phases, one from Alexandria.", "No moments survive from a start with parallel spins. The first, coarse run had moments, which died in the relaxation.", "Its Fermi level lies about 0.4 eV below a gap of about 1.9 eV, with 1 hole between them for every 14 atoms."], "on_the_method": {"known_error": "On compounds with a large volume per atom in our tests, it missed measured formation enthalpies by 0.06 eV per atom and volumes by 1.7% on average. Its competing phases and elements may have used any of our builds. Put on one zero, their energies agreed within 0.13 meV per atom in nine of ten, but about one magnetic run in fifty ended in another state."}}, "run_times": {"relaxation_and_ground_state": ["The learned potential PET-MAD, first guess at the structure, which DFT may not use (14 atoms): 10 s on 4 vCPUs (AMD EPYC).", "r²SCAN+rVV10 single point, 2 runs (14 atoms): 16 s (72 k-points, light settings) and 19 s (3×3×3 k-mesh, spin-polarised) on 4 vCPUs (AMD EPYC).", "r²SCAN+rVV10 single point, 2 runs (14 atoms): 10 s (72 k-points, spin-polarised, light settings) and 15 s (6×6×6 k-mesh) on 16 vCPUs (AMD EPYC).", "r²SCAN+rVV10 relaxation, 2 runs (14 atoms, 96 k-points, spin-polarised, 5 steps): 34 to 37 s each on 16 vCPUs (AMD EPYC).", "r²SCAN+rVV10 single point with band energies (14 atoms, 96 k-points, bands at 89 k-points): 26 s on 16 vCPUs (AMD EPYC).", "r²SCAN+rVV10 single point with density of states (14 atoms, 45 k-points, 360-point k-mesh for the density of states): 16 s on 16 vCPUs (AMD EPYC).", "r²SCAN+rVV10+SOC single point with density of states (14 atoms, 45 k-points, 360-point k-mesh for the density of states): 53 s on 16 vCPUs (AMD EPYC).", "Together these used 54 vCPU-minutes."]}}